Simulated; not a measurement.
{"material": "amorphous Al₄₀Hf₃₁Nb₂₉ oxide", "nominal_atomic_percent": {"Al": 13.58, "Hf": 10.53, "Nb": 9.85, "O": 66.04}, "how_its_cells_were_made": "The learned potential PET-MAD-S 1.6 cooled 6 melts of about 102 atoms (starting temperature 4100 to 4300 K) at 90 to 95 K/ps, with its pressure corrected to DFT's, to 45% of their starting temperature, and then to 300 K in a few ps. VASP, in r²SCAN+rVV10 without spin, then relaxed each glass's atoms and volume at 0 K. Springs kept the hot anions from pairing. So fast a quench leaves more disorder than a real glass has, and the composition may really crystallise or unmix.", "cell": "Number 6 of 6. One cell's values scatter about the glass's.", "atoms_in_the_cell": {"Al": 14, "Hf": 11, "Nb": 10, "O": 68}, "structure": {"method": "A learned potential's quench, last relaxed in r²SCAN+rVV10 by our DFT code.", "cubic_cell_side_angstrom": 10.77, "positions_angstrom": {"Al": [[10.49, 4.58, 4.26], [10.25, 5.61, 7.46], [2.73, 4.49, 3.82], [6.77, 3.6, 7.51], [0.85, 5.44, 10.24], [9.25, 5.53, 1.4], [4.23, 2.09, 5.8], [0.86, 0.89, 6.02], [0.83, 9.72, 8.39], [9.4, 9.63, 6.51], [10.22, 1.43, 3.33], [4.72, 2.86, 9.83], [6.55, 0.51, 0.38], [1.82, 8.47, 2.13]], "Hf": [[9.32, 2.56, 6.42], [6.53, 7.77, 1.65], [1.45, 3.29, 1.51], [3.98, 7.82, 4.21], [9.05, 7.85, 9.47], [6.77, 7.27, 7.12], [5.34, 8.88, 9.6], [1.38, 2.66, 8.96], [3.43, 9.91, 6.78], [10.37, 0.75, 0.24], [2.77, 0.41, 3.77]], "Nb": [[3.2, 0.45, 0.71], [0.95, 7.73, 5.34], [6.58, 0.06, 7.3], [8.32, 3.08, 9.95], [7.64, 5.02, 4.62], [2.7, 6.9, 8.33], [5.83, 10.66, 3.66], [4.15, 5.83, 0.96], [4.56, 5.09, 6.03], [9.48, 8.91, 1.9]], "O": [[3.32, 5.93, 4.57], [7.02, 7.81, 9.13], [0.51, 4.68, 8.59], [8.48, 7.11, 0.87], [1.64, 10.01, 1.25], [8.27, 4.4, 0.42], [0.57, 0.44, 9.21], [7.72, 9.26, 6.88], [4.15, 9.8, 4.89], [2.01, 8.92, 3.88], [7.79, 6.63, 5.39], [0.17, 7.84, 2.17], [1.28, 10.08, 6.71], [9.53, 9.54, 0.04], [4.59, 4.48, 10.58], [8.6, 3.77, 8.16], [2.45, 6.39, 10.15], [7.64, 1.61, 7.35], [9.99, 9.12, 8.14], [9.62, 2.71, 4.38], [9.04, 5.13, 3.17], [4.45, 7.2, 8.56], [10.53, 2.18, 1.77], [1.13, 3.84, 3.56], [8.81, 6.61, 7.83], [3.19, 5.33, 7.29], [0.56, 2.35, 7.03], [1.69, 1.61, 0.16], [3.09, 4.6, 2.1], [0.82, 0.81, 4.22], [3.49, 3.57, 5.09], [4.86, 0.75, 6.91], [0.56, 6.25, 4.39], [6.4, 3.05, 9.22], [6.71, 0.61, 2.23], [5.69, 5.95, 2.02], [0.12, 5.03, 1.09], [2.71, 1.04, 5.83], [3.34, 2.4, 8.83], [2.85, 8.01, 6.12], [8.16, 1.32, 0.03], [6.86, 0.09, 5.13], [6.49, 9.47, 0.53], [5.2, 3.28, 6.7], [2.33, 8.82, 8.54], [8.05, 8.5, 2.92], [5.21, 7.02, 5.74], [1.87, 3.97, 10.47], [5.26, 9.17, 7.49], [10.16, 2.54, 9.93], [4.0, 10.42, 2.26], [10.61, 6.84, 9.9], [9.97, 4.65, 5.96], [4.67, 1.37, 4.19], [5.6, 8.62, 3.24], [6.41, 10.75, 9.21], [4.93, 7.51, 0.28], [3.79, 10.15, 10.11], [9.78, 0.54, 6.15], [6.19, 5.34, 7.35], [9.75, 10.71, 2.4], [3.16, 7.35, 2.23], [5.88, 4.85, 4.35], [4.97, 1.53, 0.28], [0.79, 6.87, 7.08], [7.6, 3.59, 5.86], [2.67, 1.82, 2.37], [10.13, 8.64, 5.27]]}}, "density": {"method": "The volume that VASP's r²SCAN+rVV10 gave after the learned potential's quench.", "known_error": "It was 4% from the measured density (root mean square) in 45 oxide glasses and dense films.", "g_per_cm3": 5.79}, "thermal_conductivity": {"method": "Calculated by the harmonic theory of Allen and Feldman, in r²SCAN+rVV10 without spin, by our plane-wave PAW DFT code. That relaxed the cell's atoms again at its volume, to 0.003 eV/Å, and found its force constants by perturbation theory, at 500 eV and Γ. They were interpolated to 4×4×4 wavevectors, with the long-ranged forces of the Born charges. A mode's diffusivity sums its couplings to the others by the heat flux, and we gave that sum's delta function a Gaussian's standard deviation of 1.2 meV, which is four spacings of the lower half of the modes. The modes have Bose–Einstein statistics, and the structure is frozen at every temperature. Anharmonicity, the long free paths of sound waves, any electrons' heat and a film's interfaces are left out.", "known_error": "It usually reads low, and it failed its check on films. For about 55 bulk oxide glasses at room temperature, it gave a median 0.8 of the measured value, and 0.65 to 1.1 for eight in ten. About a quarter of those were measured as diffusivities, which we multiplied by our own heat capacities. For 19 oxide and nitride films the median was 0.8 too, but that range was 0.5 to 1.6, and it predicted the changes between one laboratory's films no better than assuming none. In–Zn and In–Ga–Zn oxides read 0.45 to 0.75, and no oxide of Hf or Zr could be checked. Other temperatures are nearly unchecked, and the cold values can be much lower still, as Si₃N₄'s was at 100 K.", "at_300_k_w_per_m_k": 0.842, "along_x_y_and_z_at_300_k_w_per_m_k": [0.843, 0.823, 0.859], "by_temperature_w_per_m_k": {"100 K": 0.379, "150 K": 0.543, "200 K": 0.671, "250 K": 0.768, "300 K": 0.842, "400 K": 0.938, "500 K": 0.995, "600 K": 1.03}}, "dielectric_response": {"method": "Perturbation theory in r²SCAN+rVV10 by our DFT code, on a shifted 2×2×2 mesh, with the ions' part from the harmonic modes at Γ. One soft mode can dominate that part in a cell.", "known_error": "These weren't themselves checked against measurements. In 356 oxide cells both constants were a median 2% above those of a method in VASP, whose static constant erred by about 25% against measured oxides. That one was 1.6 to 1.8 times too high for five of nine films with much La or Zr, and only 0.4 to 0.6 of the four highest measured constants, those of Nb₂O₅, SrTa₂O₆, LaLuO₃ and a bismuth borate.", "electronic_dielectric_constant": 3.9, "static_dielectric_constant": 19.1, "mean_born_charges_e": {"Al": 3.14, "Hf": 4.84, "Nb": 5.3, "O": -2.21}}, "run_times": ["r²SCAN+rVV10 relaxation, perturbation theory with a field and Allen–Feldman sums in our DFT code (103 atoms): 753 s on 16 vCPUs (AMD EPYC)."]}